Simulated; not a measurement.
{"fragment": "cyclo[CH2CH2CHCHCH]", "formula": "C5H7", "face": "NiSi(111)", "about": "Part of a network of reactions for the thermal atomic layer deposition of NiSi on itself. The slab was cut from the crystal at rev-vdW-DF2's lattice (a = 5.156, b = 3.364, c = 5.600 Å), and is 8.2 Å thick, with its lowest 57% of atoms held and Ni and Si outermost. In rev-vdW-DF2 it had the lowest surface energy, by only 1 to 3%, of 39 endings of 9 low-index faces that aren't polar, each in its smallest cell, at chemical potentials midway between those of the film's equilibria with its two neighbouring solids. In rev-vdW-DF2's tests of this slab with Cl, CO and an adatom, a finer k-mesh than the energies' moved an energy of adsorption by up to 0.01 eV (0.8%), a wider cell (where the site was the same) by 0.009 eV (0.7%), and more held layers by 0.03 eV (2.3%), where the percentages are of those energies' mean size.", "method": "Plane-wave PAW DFT. rev-vdW-DF2 made the structures and vibrations, from starts that learned potentials proposed, and r²SCAN+rVV10, optB88-vdW and RPBE are single points on those structures. optB88-vdW is close kin to rev-vdW-DF2, so their agreement shows little, and RPBE has no dispersion, so it binds large fragments too weakly. A star marks what is adsorbed. Each fragment is alone in its cell on a clean face, where a film that grows is crowded and rough. Energies are electronic, with no zero-point energy unless they say so. The slab is Ni42Si48, with its lowest 51 atoms held, in a cell of 1.16 nm² by 25 Å, with a dipole correction. Its k-mesh is 2×2 shifted for structures and 3×3 shifted for energies, which are extrapolated from a Gaussian smearing of 0.2 eV. Each energy had a search for lower electronic states. rev-vdW-DF2's also tested for a magnet, and the other methods have spin only where it found one. Free molecules and solids were relaxed in rev-vdW-DF2 too, in cells and meshes of their own, and each method has one cutoff for them and the slab. Atoms count as bonded within 1.22 times the sum of their covalent radii plus 0.1 Å, and hollows of different stacking aren't told apart. Wavenumbers are with the slab held still, so by the reduced mass the stretch of a bond to one of its atoms is too low, by up to about half where that atom is much the lighter.", "search": "The learned potential PET-MAD relaxed 112 starts, which were made by docking it at random sites. It then tried 96 changes to the lowest. Another learned potential relaxed 144 more starts. DFT relaxed 2 of the proposed structures.", "known_errors": ["Against 9 binding energies of H, O and small molecules on Ru, Rh and Ir, derived from measurements, the mean absolute error was 0.33 eV (29% of the mean size) in rev-vdW-DF2, 0.49 (43%) in r²SCAN+rVV10, 0.33 (29%) in optB88-vdW and 0.29 (25%) in RPBE. In rev-vdW-DF2, all of them were too strong. RPBE's error is mostly that of NH₃ and two alkanes, which it binds too weakly or not at all. In rev-vdW-DF2, 7 differences between them of over 0.2 eV (0.61 on average) were 25% off, and 100% had the right sign. So rev-vdW-DF2 missed our pass mark (0.2 eV and 25%, with differences under 50% off and 85% right in sign). Trends between faces are barely tested. No measured case had a halogen, a precursor or a large ligand, or was on Mo or a compound.", "A random 75 early fragments were searched again, about three times as hard and from another seed. In rev-vdW-DF2 that found a state over 0.1 eV lower (3% of a mean formation energy) in 6 of them, by at most 0.8 eV. The larger ones among them had had about 50 to 65 starts on PET-MAD, where later ones have 112."], "first_starts_that_became_something_else_on_PET-MAD": {"[CH]1[CH]2[CH2][CH2][CH]12*": 1}, "formation_energy_eV": {"reaction": "5 CH4(g) → cyclo[CH2CH2CHCHCH]* + 6.5 H2(g)", "rev-vdW-DF2": 3.09, "r²SCAN+rVV10": 3.44, "optB88-vdW": 3.09, "RPBE": 4.75, "range": "1.66 eV, 46% of their mean size (0.35 eV without RPBE)", "signs": "agree"}, "in_rev-vdW-DF2": {"bonded": "C to 1 Si (×3)", "bonds_to_the_slab_Å": {"C1–Si(s)": [1.94], "C3–Si(s)": [1.94], "C11–Si(s)": [1.93]}, "own_bonds_Å": {"C1–C3": 1.54, "C3–C5": 1.55, "C5–C8": 1.55, "C1–C11": 1.54, "C8–C11": 1.55}, "bader_charge_e": -1.72, "bader_charges_e": {"C1": -0.59, "C3": -0.6, "C5": 0.03, "C8": 0.04, "C11": -0.61}, "work_function_eV": {"clean": 4.92, "with_it": 4.42}, "largest_move_of_a_slab_atom_Å": 0.4, "poses_and_their_eV_above_it_on_the_structures_mesh": [["C to 1 Si (×3)", 0.0], ["C to 1 Si (×3)", 0.45]], "structure_Å": "C1 0.00 0.00 1.50; H2 -0.71 0.32 2.29; C3 0.29 -1.51 1.59; H4 -0.60 -2.08 1.87; C5 1.43 -1.65 2.64; H6 1.00 -1.96 3.61; H7 2.16 -2.42 2.36; C8 2.08 -0.25 2.77; H9 3.17 -0.28 2.62; H10 1.91 0.16 3.78; C11 1.38 0.66 1.73; H12 1.27 1.70 2.09; Si(s) -0.85 0.35 -0.21; Si(s) 0.84 -2.09 -0.18; Si(s) 2.25 0.80 0.02"}, "run_times": ["a search for a fragment's poses with the learned potential PET-MAD (102 atoms): 663 s on 16 vCPUs (AMD EPYC).", "relaxations with a learned potential, and not DFT (102 atoms): 18 s on one shared H100.", "rev-vdW-DF2 relaxation of a slab, 3 runs (90 to 102 atoms): 40 to 218 s each on 16 vCPUs (AMD EPYC).", "rev-vdW-DF2 single point on a slab, with a search for lower electronic states, 3 runs (90 to 102 atoms): 27 to 310 s each on 16 vCPUs (AMD EPYC).", "r²SCAN+rVV10 single point on a slab, with a search for lower electronic states, 2 runs (90 to 102 atoms): 126 to 245 s each on 16 vCPUs (AMD EPYC).", "optB88-vdW single point on a slab, with a search for lower electronic states, 2 runs (90 to 102 atoms): 44 to 81 s each on 16 vCPUs (AMD EPYC).", "RPBE single point on a slab, with a search for lower electronic states, 2 runs (90 to 102 atoms): 29 to 55 s each on 16 vCPUs (AMD EPYC).", "rev-vdW-DF2 force constants of an adsorbate by finite differences in the DFT code, 2 runs (102 atoms): 769 to 889 s each on 16 vCPUs (AMD EPYC)."]}